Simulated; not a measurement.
{"formula": "Y2Nb4Al3N3", "space_group": "C2/c", "property": "plasma frequency and Fermi velocity", "method": {"name": "r²SCAN", "program": "The DFT code and BoltzTraP2 26.3.1", "known_error": "In our tests on 28 metals, its plasma frequencies missed the measured ones by 13% in the median and were mostly too high, most of all in the magnets Fe and FeSn, at 1.7 and 2.6 times the measured."}, "notes": ["BoltzTraP2 interpolated the bands from 1116 irreducible k-points. The sums over the Fermi surface are at 300 K, without spin–orbit coupling. The plasma frequency is Drude's, unscreened. All electrons are taken to have one mean free path λ, which isn't calculated. Correlations that make electrons heavier are left out."], "values": {"plasma_frequency_eV": 2.12, "rms_fermi_velocity_1e5_m_per_s": 2.43, "resistivity_times_mean_free_path_1e-16_ohm_m2": 28.9, "lowest_plasma_frequency_eV": 2.0, "highest_plasma_frequency_eV": 2.31, "resistivity_times_mean_free_path_along_best_axis_1e-16_ohm_m2": 24.9, "resistivity_times_mean_free_path_along_worst_axis_1e-16_ohm_m2": 32.3}, "structure": {"cell": {"a": 9.65, "b": 5.598, "c": 14.246, "beta": 103.21}, "sites": [["Y", "8f", 0.0414, 0.0795, 0.8859], ["Nb", "8f", 0.1096, 0.4137, 0.0773], ["Nb", "8f", 0.2257, 0.4204, 0.4224], ["Al", "4e", 0, 0.4299, 0.25], ["Al", "8f", 0.2445, 0.1614, 0.2507], ["N", "4c", 0.25, 0.25, 0], ["N", "8f", 0.0821, 0.2441, 0.5]], "relaxed_in": "r²SCAN", "starting_structure": "a calculated one from the Open Quantum Materials Database"}, "ground_state": {"method": "r²SCAN", "program": "dft", "energy_above_hull_meV_per_atom": 125, "magnetic_order": "none"}, "notes_on_the_results": {"notes": ["The plasma frequency is 2.31 eV at 4° from a, 2.03 along b and 2.00 at 4° from the normal to the ab plane, with a root mean square of 2.12. On their own k-mesh, these sums have 0.45 states per eV and atom at the Fermi level.", "The resistivity times λ is 24.9 × 10⁻¹⁶ Ω m² at 16° from a, 30.7 along b and 32.3 at 16° from the normal to the ab plane, with a harmonic mean of 28.9."]}, "run_times": {"this_property": ["r²SCAN single point with band energies, 7 runs (24 atoms, 144 k-points): from 22 s (bands at 61 k-points) to 1.7 min (bands at 1,116 k-points) on 16 vCPUs (Intel Xeon), summing to 8.2 min.", "BoltzTraP2, band interpolation and Boltzmann transport, 4 runs (24 atoms, 11 bands): from 2 s (61 irreducible k-points) to 13 s (1,116 irreducible k-points) on 4 vCPUs (AMD EPYC), summing to 24 s.", "Together these used 2.2 vCPU-hours."]}}